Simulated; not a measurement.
{"title": "H₂O breaking the Ge–Ge dimer bond of (*Ge)₂(*GeI)GeI, on Ge(100)-(2×1), with one I on each dimer atom", "sort": "cleavage of a dimer bond", "process": "chemical etching, by neutral molecules or atoms in a vacuum, with no ions, light or solvent", "equation": "(*Ge)₂(*GeI)GeI + H₂O(g) → (*Ge)₂GeI(OH) + *GeHI", "notation": "A star marks an atom that is bound to the rest of the solid, a dot a dangling bond, and (g) one molecule or atom in the gas.", "surface": "Ge(100)-(2×1), with one I on each dimer atom. It was made from the H-ended face, with I in place of each H.", "molecules": ["H₂O, water"], "series": [{"series": "A molecule breaks one of a surface atom's bonds (the proton's relay: none; the surface: Ge(100)-(2×1), with one I on each dimer atom; the site: 1; the bond: to *GeI (a dimer bond); the atom's end groups: I; the atom's bonds to the solid: 3)", "what_changes": "the etchant", "here": "H₂O"}, {"series": "A molecule breaks one of a surface atom's bonds (the etchant: H₂O; the proton's relay: none; the atom's end groups: I; the atom's bonds to the solid: 3; the kind of bond: one to the solid)", "what_changes": "the surface and its site", "here": "Ge(100)-(2×1), with one I on each dimer atom; site 1; (*Ge)₂(*GeI)GeI; bond to *GeI (a dimer bond)"}, {"series": "A molecule breaks one of a surface atom's bonds (the etchant: H₂O; the proton's relay: none; the surface: Ge(100)-(2×1), with one X on each dimer atom; the site: 1; the bond: to *GeX (a dimer bond); the atom's end groups: X; the atom's bonds to the solid: 3)", "what_changes": "the halogen X", "here": "I"}], "method": {"slab": "The slab was cut from the bulk crystal, with 7 atomic layers and an H-capped back. The lowest 2 layers and their H are held. For this record DFT relaxed all but the 32 held atoms of the slab's 80 (Ge₅₆H₁₆I₈), in a periodic cell of 11.31 by 11.31 Å at 90° (1.28 nm²) that is 27.5 Å high.", "dft": "Plane-wave PAW DFT, with a cutoff of 540 eV (around which the plane waves fade out), a 2×2 mesh of k-points shifted from Γ by 0.5 and 0.5 of a step, Gaussian smearing of 0.01 eV and a dipole correction. Each gas is one molecule in a box, at the same cutoff. Structures were converged on r²SCAN+rVV10's own forces, to 0.03 eV/Å unless a doubt says otherwise, by our optimiser, in which a learned potential only chooses the next point. Each energy is then a single point with a search for lower electronic states, magnetic ones included. The values in HSE06-D3(BJ), rev-vdW-DF2 and RPBE are such single points on r²SCAN+rVV10's structures, and not those methods' own minima or saddles. RPBE has no dispersion term, so can put a state that dispersion binds, as it does a large adsorbed molecule, far too high.", "search": "Paths were searched with the potential PET-MAD (PET-MAD-S 1.6, learned from r²SCAN without spin), with D3(BJ) added. From 1 choice of reacting atoms it relaxed 97 poses with the bonds half made, tried to climb from 3 of them to saddles, and drove the bonds from 10 other starts, and found 9 paths, repeats included. One of the lowest paths was then tried in DFT. Each saddle has a negative curvature in DFT, and was followed down on both sides. A lower path, or another reaction altogether, may exist. Any barrier between the gas and the path's start wasn't searched for in DFT. Beside those counts, a second search from 22 new starts, with another learned potential, offered DFT no further path. DFT also relaxed an adsorbed form that an earlier search had met on this surface, for this step or another. That gave the adsorbed complex.", "clusters": "A value “on a cluster” is the slab's in HSE06-D3(BJ), plus the named method's less HSE06-D3(BJ)'s on H17Ge10I3O, which is cut from each structure around the reacting atoms, with H on its 15 cut bonds. A gas is its own cluster. Those runs are the DFT code's, all-electron and scalar-relativistic, with the functionals in x2c-TZVPPall with added diffuse functions, and with no counterpoise correction. Whatever the cluster leaves out, such as most of a molecule's binding by dispersion, stays the hybrid's. As a test of the cut, the change from r²SCAN+rVV10 to HSE06-D3(BJ) in the barrier differs by 0.04 eV between cluster and slab, or 2% of that value. The lowest product has a cluster of its own, around its reacting atoms and any other changed bonds, which is cut from the surface before the step too. No test of that cut is given.", "zero_point_terms": "They are harmonic, from the vibrations of 11 atoms at and around the reacting bonds, with all the others held.", "warnings": "The optimiser's points go through the program's interface for dynamics, which can warn of a trajectory's energy whenever the search jumps to an unrelated structure. A real change of electronic state at a given structure shows against its single point, and is then listed as a doubt."}, "known_errors": ["Where 17 saddles from the same search were set against experiments, mostly for small molecules on silicon and metals, r²SCAN+rVV10's energy from the gas was off by 0.38 eV on average (70% of their mean size), and too low in 16. Against seven measured activation energies of eliminations from silanes, halodisilanes and germanes in the gas, r²SCAN+rVV10 with zero-point terms was off by 0.18 eV on average (8%), and missed our mark on the changes between like reactions (0.28 eV off, or about 100% of their mean size). On those molecules ωB97M-V (7%) and CCSD(T) (5%) met our marks. The highest step of one atom's removal didn't predict the measured activation energies of eight whole etches of Si and SiO₂, and missed our mark. Three of those, all by halogens or their atoms, had a stage for which no path to a stable product was found, and the other five were off by 0.8 eV on average (about 80%).", "In a random 44 steps with a whole barrier, a harder search from another seed moved that by a mean 0.04 eV (3%), and lowered no highest saddle by over 0.05 eV, but in two it found only a barrier 0.3 or 0.5 eV (5 or 48%) higher. Of eight with a partial or stray path, it lowered one by 1.05 eV (75% of those barriers' mean). Of 11 with no barrier, it gave a saddle in one. ", "Energies are electronic ones, extrapolated to no smearing, with no zero-point, thermal or entropy terms and no spin–orbit coupling. They hold for this slab and coverage, and the slab's size wasn't varied for this case."], "reacting_bonds": {"mechanism_searched": "The reacting Ge atom gains OH, and the Ge atom from which it parts gains H.", "site_and_mechanism": "directly", "bonds_to_form": ["Ge49–O81", "Ge52–H82"], "bonds_to_break": ["O81–H82", "Ge49–Ge52"]}, "outcome": "One saddle was found on the path.", "values": [{"quantity": "barrier", "definition": "The energy of the saddle less that of the adsorbed complex. The path itself starts 0.39 eV above the latter, and no barrier between those two was calculated.", "eV": {"r²SCAN+rVV10": 2.2, "HSE06-D3(BJ)": 2.31, "rev-vdW-DF2": 2.08, "RPBE": 2.25, "ωB97M-V on a cluster": 2.4}, "agreement": "The slab's 3 methods with dispersion span 0.23 eV, or 10% of r²SCAN+rVV10's value.", "zero_point_term_to_add_eV": {"r²SCAN+rVV10": -0.13}}, {"quantity": "saddle's energy from the gas", "definition": "The energy of the saddle less that of the reactants apart. It's negative where the saddle lies below the gas's level.", "eV": {"r²SCAN+rVV10": 1.88, "HSE06-D3(BJ)": 2.01, "rev-vdW-DF2": 1.84, "RPBE": 2.57, "ωB97M-V on a cluster": 2.08}, "agreement": "The slab's 3 methods with dispersion agree on the sign, and span 0.17 eV, or 9% of r²SCAN+rVV10's value. RPBE, without dispersion, has the same sign as r²SCAN+rVV10.", "zero_point_term_to_add_eV": {"r²SCAN+rVV10": -0.06}}, {"quantity": "reverse barrier", "definition": "The energy of the saddle less that of the path's end.", "eV": {"r²SCAN+rVV10": 0.79, "HSE06-D3(BJ)": 0.8, "rev-vdW-DF2": 0.7, "RPBE": 0.65, "ωB97M-V on a cluster": 0.95}, "agreement": "The slab's 3 methods with dispersion span 0.10 eV, or 13% of r²SCAN+rVV10's value.", "zero_point_term_to_add_eV": {"r²SCAN+rVV10": -0.05}}, {"quantity": "largest rise", "definition": "Each method's own largest rise from one state to a later one, between the reactants and the products, among the states that it calculated. In r²SCAN+rVV10 it's from the adsorbed complex to the saddle.", "eV": {"r²SCAN+rVV10": 2.2, "HSE06-D3(BJ)": 2.31, "rev-vdW-DF2": 2.08, "RPBE": 2.57, "ωB97M-V on a cluster": 2.4}, "agreement": "The slab's 3 methods with dispersion span 0.23 eV, or 10% of r²SCAN+rVV10's value.", "zero_point_term_to_add_eV": {"r²SCAN+rVV10": -0.13}}, {"quantity": "adsorption energy", "definition": "The energy of the adsorbed complex less that of the reactants apart. It's negative where the gas binds, before it reacts. Only places near the reacting sites were searched.", "eV": {"r²SCAN+rVV10": -0.32, "HSE06-D3(BJ)": -0.3, "rev-vdW-DF2": -0.24, "RPBE": 0.32, "ωB97M-V on a cluster": -0.32}, "agreement": "The slab's 3 methods with dispersion agree on the sign, and span 0.08 eV, or 25% of r²SCAN+rVV10's value. RPBE, without dispersion, has the opposite sign to r²SCAN+rVV10.", "zero_point_term_to_add_eV": {"r²SCAN+rVV10": 0.07}}, {"quantity": "reaction energy", "definition": "The energy of the path's end less that of the reactants apart. It's negative where the step releases energy. The product is the minimum in which this path ends, and may not be the lowest.", "eV": {"r²SCAN+rVV10": 1.09, "HSE06-D3(BJ)": 1.21, "rev-vdW-DF2": 1.13, "RPBE": 1.91, "ωB97M-V on a cluster": 1.13}, "agreement": "The slab's 3 methods with dispersion agree on the sign, and span 0.12 eV, or 11% of r²SCAN+rVV10's value. RPBE, without dispersion, has the same sign as r²SCAN+rVV10.", "zero_point_term_to_add_eV": {"r²SCAN+rVV10": -0.01}}, {"quantity": "reaction energy to the lowest product found", "definition": "The same equation's energy, to the lowest product found, which was built from another form of it by exchanging the places of unlike groups on one or two atoms, and relaxed by DFT. No path to that product was calculated. This case's series take this value. Its route or site: directly. In it Ge49 is bonded to O81, Ge41, Ge42 and I73; Ge52 is bonded to H82, Ge44, Ge45 and I76; O81 is bonded to H83 and Ge49; H82 is bonded to Ge52.", "eV": {"r²SCAN+rVV10": 0.34, "HSE06-D3(BJ)": 0.49, "rev-vdW-DF2": 0.46, "RPBE": 1.12, "ωB97M-V on a cluster": 0.35}, "agreement": "The slab's 3 methods with dispersion agree on the sign, and span 0.15 eV, or 44% of r²SCAN+rVV10's value. RPBE, without dispersion, has the same sign as r²SCAN+rVV10."}], "rate_constants": {"about": "log₁₀ of rates in s⁻¹ over one saddle at one site, by harmonic transition-state theory. Each takes its method's energies, and r²SCAN+rVV10's quantum vibrations of the atoms that the zero-point terms cover, with those under 50 cm⁻¹ raised to that. The spread is that of the methods with dispersion. It isn't the whole error, since tunnelling, other paths, anharmonic motion and the other atoms' entropy are left out. None is given where a barrier is too low for the theory, or from a molecule that the method binds by under 3kT. They haven't been checked against measurements, and aren't rates of growth or etching.", "tables": [{"of": "From the gas over the saddle. It's for a free site and an ideal gas at 1 Torr, and holds while adsorbed molecules mostly desorb again. None is given where they would mostly fill the site.", "rates": [{"celsius": 25, "log10_per_second": {"r²SCAN+rVV10": -28.2, "HSE06-D3(BJ)": -30.5, "rev-vdW-DF2": -27.5, "RPBE": -39.8, "ωB97M-V on a cluster": -31.6}, "spread_in_decades": 4.1}, {"celsius": 250, "log10_per_second": {"r²SCAN+rVV10": -15.2, "HSE06-D3(BJ)": -16.5, "rev-vdW-DF2": -14.8, "RPBE": -21.8, "ωB97M-V on a cluster": -17.1}, "spread_in_decades": 2.3}, {"celsius": 600, "log10_per_second": {"r²SCAN+rVV10": -8.1, "HSE06-D3(BJ)": -8.9, "rev-vdW-DF2": -7.8, "RPBE": -12.1, "ωB97M-V on a cluster": -9.2}, "spread_in_decades": 1.4}]}, {"of": "From the adsorbed complex over the saddle. The molecule can desorb instead, so this doesn't rank gases by how readily they react.", "rates": [{"celsius": 25, "log10_per_second": {"r²SCAN+rVV10": -22.4, "HSE06-D3(BJ)": -24.2, "rev-vdW-DF2": -20.3, "RPBE": null, "ωB97M-V on a cluster": -25.7}, "spread_in_decades": 5.4}, {"celsius": 250, "log10_per_second": {"r²SCAN+rVV10": -7.4, "HSE06-D3(BJ)": -8.4, "rev-vdW-DF2": -6.2, "RPBE": null, "ωB97M-V on a cluster": -9.3}, "spread_in_decades": 3.1}, {"celsius": 600, "log10_per_second": {"r²SCAN+rVV10": 0.6, "HSE06-D3(BJ)": null, "rev-vdW-DF2": null, "RPBE": null, "ωB97M-V on a cluster": -0.5}}]}, {"of": "Backwards from the path's end over the saddle.", "rates": [{"celsius": 25, "log10_per_second": {"r²SCAN+rVV10": 0.1, "HSE06-D3(BJ)": 0.0, "rev-vdW-DF2": 1.6, "RPBE": 2.5, "ωB97M-V on a cluster": -2.5}, "spread_in_decades": 4.1}, {"celsius": 250, "log10_per_second": {"r²SCAN+rVV10": 5.6, "HSE06-D3(BJ)": 5.5, "rev-vdW-DF2": 6.4, "RPBE": 6.9, "ωB97M-V on a cluster": 4.1}, "spread_in_decades": 2.3}, {"celsius": 600, "log10_per_second": {"r²SCAN+rVV10": 8.5, "HSE06-D3(BJ)": 8.5, "rev-vdW-DF2": 9.0, "RPBE": 9.3, "ωB97M-V on a cluster": 7.6}, "spread_in_decades": 1.4}]}]}, "states": {"about": "All of these are r²SCAN+rVV10's, unless a key names another method. An atom's number is its place in the cell, and a bonded neighbour is any atom within about 1.3 times the sum of the covalent radii, which at a saddle can be a mere contact. Energies count from the surface before the step, with any arriving gas far away. An imaginary wavenumber is from DFT's curvature along a direction that the optimiser's model gave, so its size is a lower limit. Stiff vibrations are the harmonic ones above 1300 cm⁻¹, of the atoms around the reacting bonds alone. Bader's charges are left out where their basins were doubtful, and on a slab with covalent bonds between like atoms, where their signs can mislead. Löwdin's are on another scale, and are too positive by the electrons that their orbitals miss, as their mean shows. A slab's gap and edges are those of the whole thin slab at its k-points, surface states and underside included, so they aren't the material's own. Those points omit Γ, so they can overstate even the slab's gap, and serve only to compare states. Where a molecule has no bound empty level, its LUMO is a state of its box. The dipole is the whole cell's, and is positive where its positive end is on top.", "in_order": [{"state": "the surface before the step", "is": "a minimum", "lengths_Å": {"Ge49–Ge52": 2.52}, "bonded_neighbours_Å": {"Ge49": "Ge41 2.43, Ge42 2.43, Ge52 2.52, I73 2.52", "Ge52": "Ge45 2.47, Ge44 2.47, Ge49 2.52, I76 2.52"}, "loewdin_charges_e": {"Ge49": 0.13, "Ge52": 0.13, "mean of all atoms": 0.03}, "gap_eV": {"r²SCAN+rVV10": 1.14, "HSE06-D3(BJ)": 1.56}, "band_edges_from_the_vacuum_eV": {"r²SCAN+rVV10": {"highest_filled": -5.56, "lowest_empty": -4.42}, "HSE06-D3(BJ)": {"highest_filled": -5.81, "lowest_empty": -4.24}}, "dipole_e_Å": -0.6}, {"state": "the arriving gas", "is": "a molecule of H₂O", "lengths_Å": {"O81–H82": 0.96}, "stiff_vibrations_per_cm": [1642, 3811, 3913], "bonded_neighbours_Å": {"O81": "H82 0.96, H83 0.96", "H82": "O81 0.96"}, "loewdin_charges_e": {"O81": -0.73, "H82": 0.43, "mean of all atoms": 0.04}, "homo_lumo_gap_eV": {"r²SCAN+rVV10": 7.22, "HSE06-D3(BJ)": 7.97}}, {"state": "the adsorbed complex", "is": "a minimum off the path, the lowest that was found with the gas whole, which may lie at another site", "energy_eV": -0.32, "lengths_Å": {"O81–H82": 0.97, "H83–I78": 2.52, "H82–I74": 2.52}, "stiff_vibrations_per_cm": [1624, 3564, 3614], "bonded_neighbours_Å": {"I74": "Ge50 2.55", "I78": "Ge54 2.55", "O81": "H82 0.97, H83 0.97", "H82": "O81 0.97", "H83": "O81 0.97"}, "loewdin_charges_e": {"I74": -0.04, "I78": -0.04, "O81": -0.69, "H82": 0.37, "H83": 0.37, "mean of all atoms": 0.03}, "gap_eV": {"r²SCAN+rVV10": 1.17, "HSE06-D3(BJ)": 1.6}, "dipole_e_Å": -0.5}, {"state": "the path's start", "is": "a minimum", "energy_eV": 0.07, "lengths_Å": {"Ge49–O81": 3.02, "Ge52–H82": 3.32, "O81–H82": 0.97, "Ge49–Ge52": 2.52}}, {"state": "the saddle", "is": "a saddle", "energy_eV": 1.88, "lengths_Å": {"Ge49–O81": 1.88, "Ge52–H82": 1.7, "O81–H82": 1.25, "Ge49–Ge52": 3.63}, "angles_deg": {"H82–O81–Ge49": 91, "Ge52–Ge49–O81": 54, "O81–H82–Ge52": 171, "Ge49–Ge52–H82": 28}, "imaginary_wavenumber_per_cm": 779, "stiff_vibrations_per_cm": [1339, 3665], "bonded_neighbours_Å": {"Ge49": "O81 1.88, Ge42 2.43, Ge41 2.45, I73 2.49", "Ge52": "H82 1.70, Ge44 2.42, Ge45 2.45, I76 2.64", "O81": "H83 0.97, H82 1.25, Ge49 1.88", "H82": "O81 1.25, Ge52 1.70"}, "loewdin_charges_e": {"Ge49": 0.47, "Ge52": 0.01, "O81": -0.61, "H82": 0.19, "mean of all atoms": 0.03}, "gap_eV": {"r²SCAN+rVV10": 1.17, "HSE06-D3(BJ)": 1.58}, "dipole_e_Å": -0.56}, {"state": "the path's end", "is": "a minimum", "energy_eV": 1.09, "lengths_Å": {"Ge49–O81": 1.8, "Ge52–H82": 1.55, "O81–H82": 2.39, "Ge49–Ge52": 3.54}, "stiff_vibrations_per_cm": [1938, 3742], "bonded_neighbours_Å": {"Ge49": "O81 1.80, Ge42 2.41, Ge41 2.51, I73 2.52", "Ge52": "H82 1.55, Ge44 2.42, Ge45 2.46, I76 2.56", "O81": "H83 0.97, Ge49 1.80", "H82": "Ge52 1.55"}, "loewdin_charges_e": {"Ge49": 0.55, "Ge52": 0.24, "O81": -0.72, "H82": -0.09, "mean of all atoms": 0.03}, "gap_eV": {"r²SCAN+rVV10": 1.13, "HSE06-D3(BJ)": 1.55}, "dipole_e_Å": -0.54}]}, "structures": {"about": "Positions in Å of the reacting groups and the atoms that hold them, with the vacuum along +z. The minima and saddles are r²SCAN+rVV10's. The slab is periodic in its plane, so two bonded atoms may be printed a cell apart.", "the path's start": "Ge41 4.27 4.14 13.99; Ge42 7.16 7.03 14.07; Ge44 7.03 1.50 14.00; Ge45 9.80 4.28 14.08; Ge49 6.10 5.16 15.22; Ge52 7.87 3.36 15.37; I73 5.14 6.14 17.36; I76 7.90 2.59 17.80; O81 8.46 5.68 17.03; H82 9.20 5.44 17.60; H83 7.76 5.98 17.62", "the saddle": "Ge41 4.31 4.15 14.00; Ge42 7.14 7.10 13.97; Ge44 7.06 1.42 14.06; Ge45 9.88 4.19 14.08; Ge49 5.59 5.79 15.30; Ge52 8.08 3.16 15.39; I73 4.00 6.94 16.83; I76 8.08 2.57 17.96; O81 6.71 5.37 16.74; H82 7.29 4.50 16.07; H83 6.28 4.90 17.47", "the path's end": "Ge41 4.39 4.19 14.10; Ge42 7.13 7.16 13.95; Ge44 7.05 1.30 13.98; Ge45 9.87 4.29 14.05; Ge49 5.85 5.75 15.42; Ge52 8.13 3.05 15.26; I73 4.08 6.73 16.93; I76 7.78 2.79 17.78; O81 7.21 5.70 16.59; H82 6.96 4.01 14.92; H83 6.99 5.34 17.46"}, "run_times": ["r²SCAN+rVV10 relaxation, with the learned potential PET-MAD choosing the steps, 9 runs (80 to 83 atoms): 63 to 633 s each on 16 vCPUs (AMD EPYC, AMD EPYC 9755, Intel Xeon).", "r²SCAN+rVV10 single point, with a search for lower electronic states, 12 runs (80 to 83 atoms): 119 to 385 s each on 16 vCPUs (AMD EPYC, AMD EPYC 9755, Intel Xeon, Intel Xeon 6975P-C).", "search for the step's paths with the learned potential PET-MAD and D3(BJ) (83 atoms): 1,346 s on 16 vCPUs (AMD EPYC).", "starts for a second search with the learned potential PET-MAD and D3(BJ) (83 atoms): 229 s on 8 vCPUs (AMD EPYC).", "searches for saddles and their ends with a learned potential, and not DFT (83 atoms): 35 s on one shared H100.", "r²SCAN+rVV10 relaxation of a molecule in the DFT code, with the learned potential PET-MAD choosing the steps (3 atoms): 9 s on 8 vCPUs (AMD EPYC).", "r²SCAN+rVV10 single point of a molecule in the DFT code, with a search for lower electronic states (3 atoms): 13 s on 8 vCPUs (AMD EPYC).", "r²SCAN+rVV10 search for saddles and their ends in the DFT code, with the learned potential PET-MAD choosing the steps (83 atoms): 1,281 s on 16 vCPUs (Intel Xeon).", "rev-vdW-DF2 single point, with a search for lower electronic states, 2 runs (80 to 83 atoms): 313 to 327 s each on 16 vCPUs (AMD EPYC 9755, Intel Xeon).", "RPBE single point, with a search for lower electronic states, 2 runs (80 to 83 atoms): 211 to 253 s each on 16 vCPUs (AMD EPYC 9755, Intel Xeon 6975P-C).", "HSE06-D3(BJ) single point, with a search for lower electronic states, 2 runs (80 to 83 atoms): 24 to 26 s each on one H100.", "rev-vdW-DF2 single point of a molecule in the DFT code, with a search for lower electronic states (3 atoms): 9 s on 8 vCPUs (AMD EPYC).", "RPBE single point of a molecule in the DFT code, with a search for lower electronic states (3 atoms): 6 s on 8 vCPUs (AMD EPYC).", "HSE06-D3(BJ) single point of a molecule in the DFT code, with a search for lower electronic states (3 atoms): 11 s on 8 vCPUs (AMD EPYC).", "rev-vdW-DF2 single points on 3 structures in the DFT code, with a search for lower electronic states (83 atoms): 890 s on 16 vCPUs (AMD EPYC 9755).", "RPBE single points on 3 structures in the DFT code, with a search for lower electronic states (83 atoms): 872 s on 16 vCPUs (AMD EPYC 9755).", "HSE06-D3(BJ) single points on 3 structures in the DFT code, with a search for lower electronic states (83 atoms): 81 s on one H100.", "r²SCAN+rVV10 force constants by finite differences in the DFT code, 4 runs (80 to 83 atoms): 1,061 to 2,642 s each on 16 vCPUs (AMD EPYC, AMD EPYC 9755, Intel Xeon).", "r²SCAN+rVV10 force constants by finite differences in the DFT code (3 atoms): 32 s on 8 vCPUs (AMD EPYC).", "single points of a molecule or a capped cluster in HSE06-D3(BJ), ωB97M-V, r²SCAN+rVV10, in a triple-zeta basis, in the DFT code, 6 runs (23 to 31 atoms): 40 to 131 s each on 16 vCPUs (AMD EPYC, AMD EPYC 9755, Intel Xeon, Intel Xeon 6975P-C).", "single points of a molecule or a capped cluster in HSE06-D3(BJ), ωB97M-V, r²SCAN+rVV10, in a triple-zeta basis, in the DFT code (3 atoms): 2 s on 8 vCPUs (AMD EPYC)."]}